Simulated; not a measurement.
{"title": "Diffusion of Li through Ni₂Al₃, by Al vacancies", "series": ["Guests in Ni₂Al₃, on the Al site", "Li in intermetallic compounds, on a host atom's site"], "method": "Plane-wave PAW DFT in our DFT code, in a neutral periodic cell of the ideal crystal, of fixed size, at 0 K, with no zero-point energy or spin–orbit coupling. The learned potential PET-MAD-S 1.6 proposed starting structures, and gives none of the values. r²SCAN relaxed them with quicker settings: a 2×2×2 k-mesh, a smearing of 0.2 eV, coarser grids, larger cores for a host's late metals, and plane waves that fade out around 390 eV. r²SCAN's energies are single points at those structures, on a 6×6×6 mesh (interpolated from a coarser one) with that cutoff at 510 eV and a search for lower electronic and magnetic states, and are extrapolated from a smearing of 0.1 eV to none. PBEsol, RPBE and optB86b-vdW gave single points on the coarse mesh, with spin only where r²SCAN has moments and with those structures stretched to each one's own lattice, and take r²SCAN's correction for the mesh.", "search": "The potential found 19 forms and tried 74 paths between them. r²SCAN then made 18 relaxations, screened the saddles that could matter by single points, and made 10 climbing-image elastic bands, from bent starts. No saddle's vibrations were calculated. The search allows one vacancy, within 5.2 Å of the guest, and at most one host atom on a wrong site, so it leaves out clusters of vacancies. This is diffusion through the perfect lattice, while in a real film grain boundaries are often much faster.", "definitions": "The migration barrier is the highest saddle of the lowest path found on which the guest can travel without end, over the defect's lowest form. The pair has to travel as a whole, so the vacancy must also get round the guest, or leave it and come back. A binding energy is positive where the two attract. The activation energies are the highest saddle over the lone guest on its site, with and without the cost of making the vacancy, and hold at low temperature while few guests are paired. But where a vacancy costs less than the binding energy, most guests on these sites are paired in equilibrium, so the one with equilibrium vacancies counts from the pair, and equals the migration barrier. Clusters aren't allowed for. A guest that prefers another sort of site has to pay that difference too. A removed host atom goes to a reservoir at either of two limits. Each is where the host meets that pure element (face-centred cubic Ni; face-centred cubic Al) or, if that comes first, where the other element's vacancies cost nothing. Each method has its own limits, which are named as in r²SCAN. These are outer bounds, which ignore antisites, the host's other compounds and any that the guest would form. A relaxation volume is by how much the defect would swell the crystal at a fixed shape (which the bulk modulus also assumes), and directions are on the conventional cell's three axes.", "known_errors": "Against measurements, the main method's activation energies with equilibrium vacancies, taken at a pure element's chemical potential or midway between the two and not at these records' narrower limits, were 51% off on average (2.25 eV, and at worst 101% too high, for Mo in MoSi₂) for 10 cases in TiC, ZrC, NbC, NiAl, MoSi₂, TiSi₂, CoSi₂ and TiN, and 9 were too high. That misses our mark for the values. The other functionals erred alike. The cell's size and the search's limits explain a part. The rest, which wasn't tested, is probably that real samples are off stoichiometry, and diffuse by clusters of defects or along boundaries. So diffusion in a real film may be many decades faster. The barrier wasn't checked apart from the other terms. In tests, a final mesh 1.6 times as dense moved 9 barriers by 0.01 eV on average (0.4% of their size, and 0.03 eV at most), and 21 vacancies' formation energies by 0.03 eV on average (1.4% of their size, and 0.13 eV at most). Cells of twice the size moved 14 barriers by 0.09 eV on average (3.0% of their size, and 0.39 eV at most), and 12 vacancies' formation energies by 0.07 eV on average (2.3% of their size, and 0.29 eV at most). VASP in our DFT code's place moved 7 barriers by 0.01 eV on average (0.3% of their size, and 0.02 eV at most), and 4 vacancies' formation energies by 0.01 eV on average (0.3% of their size, and 0.02 eV at most). The search can miss a lower path or form. Of 53 routes that a test searched again, twice as hard and with other potentials, 4 ended with a saddle or a resting form over 0.1 eV lower, and 2 with one that much higher, by up to 23% of the barrier. Binding energies are less sure in proportion. The denser mesh moved 7 of them by 0.03 eV on average (9% of their size, and 0.06 eV at most), and the larger cells moved 10 by 0.04 eV (10%, and 0.14 eV at most).", "doubts": ["Some of these results are doubtful; see the notes after them."], "host": {"name": "Ni₂Al₃", "structure": "Ni₂Al₃ type", "space_group": "P-3m1 (164)", "r²SCAN lattice constants, Å": [4.005, 4.005, 4.869], "r²SCAN bulk modulus, GPa": 145, "supercell": "90 sites, at least 11.96 Å from their images", "formation energy, eV per atom": {"r²SCAN": -0.64, "PBEsol": -0.62, "RPBE": -0.6, "optB86b-vdW": -0.62}, "r²SCAN mean Bader charges, e": {"Ni": -2.75, "Al": 1.83}, "r²SCAN chemical potentials, in eV from the pure elements'": {"Ni-rich": {"Ni": 0.0, "Al": -1.06}, "Al-rich": {"Ni": -1.6, "Al": 0.0}}}, "values": {"migration barrier, eV": {"r²SCAN": 0.97, "PBEsol": 0.85, "RPBE": 0.79, "optB86b-vdW": 0.75}, "vacancy's formation energy, eV": {"against pure Al": {"r²SCAN": 3.22, "PBEsol": 3.15, "RPBE": 2.77, "optB86b-vdW": 2.96}, "Ni-rich": {"r²SCAN": 2.15, "PBEsol": 2.12, "RPBE": 1.78, "optB86b-vdW": 1.93}, "Al-rich": {"r²SCAN": 3.22, "PBEsol": 3.15, "RPBE": 2.77, "optB86b-vdW": 2.96}}, "activation energy with equilibrium vacancies, eV": {"Ni-rich": {"r²SCAN": 2.98, "PBEsol": 2.75, "RPBE": 2.47, "optB86b-vdW": 2.57}, "Al-rich": {"r²SCAN": 4.04, "PBEsol": 3.78, "RPBE": 3.46, "optB86b-vdW": 3.6}}, "binding energy of the lowest pair, eV": {"r²SCAN": 0.15, "PBEsol": 0.23, "RPBE": 0.1, "optB86b-vdW": 0.11}, "activation energy at a fixed concentration of vacancies, eV": {"r²SCAN": 0.82, "PBEsol": 0.63, "RPBE": 0.69, "optB86b-vdW": 0.64}, "the path's highest hop that moves the guest": {"in which": "the guest moves 2.07 Å", "its top over the lowest pair, eV": {"r²SCAN": 0.23, "PBEsol": 0.29, "RPBE": 0.22, "optB86b-vdW": 0.22}}, "directions": "That barrier is for travel within the (0 0 1) plane or any equivalent. A vacancy that goes further than 5.2 Å from the guest wasn't tried, and might open more directions at that barrier.", "migration barrier in all three dimensions (an upper bound), eV": {"r²SCAN": 1.27, "PBEsol": 1.22, "RPBE": 1.05, "optB86b-vdW": 1.06}, "agreement": "r²SCAN, PBEsol, RPBE and optB86b-vdW put the migration barrier from 0.75 to 0.97 eV, a spread of 23% of r²SCAN's value."}, "rates": {"about": "Each is log₁₀ of a rate in s⁻¹, as ν exp(−E/kT) with that functional's energy. ν is 4.6 THz, the frequency in a sine-shaped well of the limiting hop's r²SCAN height, length and mass. That leaves out the entropy and the number of equivalent hops, which can add two or more decades, and an error of 0.1 eV is 0.75 decades at 400 °C.", "one pair's passages over the highest saddle": {"100 °C": {"r²SCAN": -0.5, "PBEsol": 1.2, "RPBE": 2.0, "optB86b-vdW": 2.6}, "400 °C": {"r²SCAN": 5.4, "PBEsol": 6.3, "RPBE": 6.7, "optB86b-vdW": 7.1}, "800 °C": {"r²SCAN": 8.1, "PBEsol": 8.7, "RPBE": 9.0, "optB86b-vdW": 9.2}}}, "the lowest form, in r²SCAN": {"form": "The guest is on a site of Al, 0.25 Å from its centre. Empty or shared site: Ni (2.3 Å from the guest). An atom of Ni (2.7 Å from the guest) stands on a site of Al.", "guest's nearest atoms' distances, Å": {"Ni": [2.52, 2.6, 2.65, 2.7, 2.7], "Al": [2.86, 2.87, 2.88, 2.88, 3.05]}, "guest's Bader charge, e": 0.85, "guest's Bader volume, Å³": 3.7, "guest's moment, μB": 0.0, "relaxation volume, Å³": -4.5, "atoms around the guest (x y z from it, Å)": "Ni -1.90 1.10 -1.24; Ni 0.14 -0.08 -2.60; Ni -2.02 1.17 1.26; Ni 2.18 1.09 -1.17; Ni 0.14 -2.43 -1.17; Al 2.31 1.16 1.23; Al 0.15 -2.58 1.23; Al 0.14 2.21 -1.85; Al -1.84 -1.23 -1.85; Al 2.11 -1.22 -1.83"}, "the highest saddle, in r²SCAN": {"on a hop in which": "an atom of Al moves 2.44 Å", "that atom's nearest atoms' distances, Å": {"Ni": [2.24, 2.24]}, "guest's nearest atoms' distances, Å": {"Ni": [2.46, 2.51, 2.55, 2.59, 2.59], "Al": [2.67, 2.68, 2.7, 2.82, 2.83, 2.84]}, "guest's Bader charge, e": 0.83, "guest's Bader volume, Å³": 3.1, "guest's moment, μB": 0.0, "relaxation volume, Å³": -1.9, "atoms around the guest (x y z from it, Å)": "Ni 0.01 -0.02 -2.46; Ni 0.00 -0.01 2.51; Ni -2.01 1.17 -1.05; Ni 2.06 1.17 -1.03; Ni 0.00 -2.38 -1.04; Al 1.98 1.11 1.42; Al -0.01 -2.29 1.41; Al -2.05 1.08 1.39; Al -1.99 -1.15 -1.63; Al 0.01 2.27 -1.69; Al 1.99 -1.16 -1.67"}, "path": {"about": "Energies here are r²SCAN's with the quicker settings, over form A, which is the lowest with the final ones. These hops can be repeated without end, and each round advances the guest by 2.0 Å along [0 1 0] on average.", "forms": {"A": {"energy, eV": 0.0, "form": "The guest is on a site of Al, 0.25 Å from its centre. Empty or shared site: Ni (2.3 Å from the guest). An atom of Ni (2.7 Å from the guest) stands on a site of Al."}, "B": {"energy, eV": 0.16, "form": "The guest is on a site of Al, 0.33 Å from its centre. Empty site: Al (2.4 Å from the guest)."}, "C": {"energy, eV": 0.38, "form": "The guest is on a site of Al, 0.03 Å from its centre. Empty site: Al (4.0 Å from the guest)."}, "D": {"energy, eV": 0.33, "form": "The guest is on a site of Al, 0.01 Å from its centre. Empty site: Al (4.8 Å from the guest)."}}, "hops": [{"from": "B", "to": "C", "in which": "an atom of Al moves 2.47 Å", "top, eV": 0.94}, {"from": "C", "to": "D", "in which": "an atom of Al moves 2.44 Å", "top, eV": 1.04}, {"from": "D", "to": "C", "in which": "an atom of Al moves 2.44 Å", "top, eV": 1.04}, {"from": "C", "to": "B", "in which": "an atom of Al moves 2.47 Å", "top, eV": 0.94}, {"from": "B", "to": "B", "in which": "the guest moves 2.07 Å", "top, eV": 0.26}]}, "notes_on_the_results": {"doubts": ["A host atom's hop limits the path, and atoms can take wrong sites well under its top. Cycles with two host atoms on wrong sites weren't tried, so the barrier is an upper bound.", "The host's atoms are arranged otherwise in the lowest pair than round the lone vacancy. The other methods take r²SCAN's choice for each, which may itself make their binding energies differ."]}, "run_times": ["r²SCAN relaxation of the perfect supercell, in our DFT code (90 atoms): 26 s on 16 vCPUs (AMD EPYC).", "r²SCAN single points at the full cutoff, on the fine mesh with a search for lower electronic states, and on the coarse mesh, in our DFT code, 11 runs (89 to 90 atoms): 24 to 44 s each on one H100.", "single points in PBEsol, RPBE, optB86b-vdW, in our DFT code, 4 runs (89 to 90 atoms): 9 to 60 s each on one H100.", "relaxations of a reference crystal or molecule in each functional, in our DFT code, 8 runs (1 to 5 atoms): 4 to 34 s each on 8 vCPUs (AMD EPYC, Intel Xeon).", "a search for forms and paths with the learned potential PET-MAD-S 1.6, which only proposes structures (89 atoms): 776 s on 8 vCPUs (AMD EPYC).", "a stretch of the search for the lowest path, which is many r²SCAN relaxations and elastic bands, in our DFT code (89 atoms): 102 s on one H100.", "a search for single sites' forms with the learned potential PET-MAD-S 1.6, which only proposes structures, 2 runs (89 to 90 atoms): 133 to 449 s each on 4 vCPUs (AMD EPYC).", "r²SCAN relaxations of one site, in our DFT code, 2 runs (89 to 90 atoms): 67 to 208 s each on 8 vCPUs (AMD EPYC, AMD EPYC 9755)."]}